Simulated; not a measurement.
{"reaction": "[TaO(OH)₄(H₂O)]⁻ + C₂H₅NO₂ ⇌ [TaO(C₂H₄NO₂)(OH)₃]⁻ + 2 H₂O", "what": "Exchange of hydroxide, oxide or water for C₂H₅NO₂, to give Ta(V) with 1 × glycinate, at a net charge of −1", "ligand": {"name": "glycinate", "as_a_neutral_molecule": "C₂H₅NO₂", "SMILES_without_its_movable_protons,_and_with_its_donors_numbered": "[NH2:1]CC([O-:2])=[O:3]"}, "about": "An equilibrium in water at 25 °C and infinite dilution, of the sort that decides what wet etches, cleans and polishes dissolve and keep in solution. A complex here has one central atom, and is given in its lowest form found, with whatever number of bound waters that has. Ions and ligands are crossed to fill series, so many of these species would really precipitate, polymerise or react further, or form too slowly to be seen, and none of that is considered.", "series": ["Exchange of hydroxide, oxide or water for C₂H₅NO₂, to give M(V) with 1 × glycinate, at a net charge of −1", "Exchange of hydroxide, oxide or water for L, with a charge of 0, to give Ta(V) with 1 × L, at a net charge of −1", "Exchange of hydroxide, oxide or water for C₂H₅NO₂, to give Ta(V) with n × glycinate, at a net charge of −1", "Exchange of hydroxide, oxide or water for C₂H₅NO₂, to give Ta(V) with 1 × glycinate, at a net charge of q"], "method": {"solvent": "There are two models of the water, both inside a continuum. The fuller one gives each solute 12 explicit outer waters, beyond any that are bound to its centre. The other has no outer waters. The continuum has no hydrogen bonds, and hydrates small or highly charged ions too weakly, so without outer waters a reaction that neutralises charge is often too favourable by many powers of ten.", "structures": "The learned potential OrbMol-v2, with a cheap continuum and corrections from DFT, searched the number of bound waters, the donors, the protons' places, the shape and the conformation. The lowest forms were then relaxed in B3LYP-D4 by PySCF, in C-PCM water with SMD's radii, with def2-SVP on H to F, def2-TZVP on heavier atoms (less the main groups' f functions), and diffuse functions on N, chalcogens and halogens. They were ranked by their free energy in ωB97M-V, the main method, less 8 kJ/mol for each bound water, which is our estimate of its gain from outer waters. The lowest was given outer waters, as were any close second and any likely form with one or two more bound waters, which may last only among outer ones. The lowest of those was then taken, by that method and the potential's vibrations, or by DFT's own where those were in doubt. It's used in every method. The model with no outer waters uses the form from which that cluster was begun, which needn't be its own lowest. Except under its clusters, a species is described below as it is with no outer waters.", "outer_waters": "The learned potential searched about 250 arrangements of the outer waters on that form, and B3LYP-D4 relaxed the whole of the likeliest cluster in which the solute keeps its protons and ligands. Its vibrations are from one-sided differences of DFT's forces, less the potential's estimate of their anharmonic error. A solute X has the chemical potential of X(H₂O)₁₂, less that of (H₂O)₁₂ at a twelfth of the liquid's concentration. One minimum so stands for the liquid's many arrangements. Bound waters may come off as it relaxes, which leaves more than 12 outer ones, and those further ones are subtracted at water's own chemical potential. The solute's conformation isn't searched again among the waters, so it may keep an inner hydrogen bond that they would really open. A free ligand, or an ion with only water's ligands, usually has the mean of two or three independent searches. Any CCSD(T) value with outer waters is ωB97M-V's, plus what CCSD(T) changes in the reaction without them, in which each proton is for this counted as H₃O⁺ less H₂O. There is none if a species has another form among the waters.", "free_energies": "All methods share the terms for nuclear motion: a rigid rotor with B3LYP-D4's unscaled harmonic vibrations, from differences of its forces, with Grimme's free-rotor entropy for modes under about 100 cm⁻¹. Small imaginary wavenumbers, which waters' nearly free turns often give, count as real. The terms include the spin's multiplicity and the symmetry number, which for a complex and its clusters is that of its donors on the nearest ideal polyhedron, halved if it's chiral and its ligand isn't. A linear complex has the whole molecule's, if that is larger. Other forms, conformers and orbital degeneracy aren't counted. Solutes are at 1 mol/L, and water is the pure liquid.", "stand_ins": "So it searched again, with a closed-shell element standing in for the centre, for the forms and outer waters of [TaO(OH)₄(H₂O)]⁻, and for the forms and outer waters of [TaO(C₂H₄NO₂)(OH)₃]⁻. DFT relaxed both results with the real element, and the second was taken if it was clearly lower or a new form.", "energies": "Final energies are single points by PySCF, in the def2-TZVPD basis with density fitting, in SMD's continuum of water at 25 °C, with SMD18's radii for Br and I and at least 2 Å for each metal. Elements past Kr have def2's scalar-relativistic core potentials, and there is no other relativity, no spin–orbit coupling and no counterpoise correction. The second continuum is C-PCM, with 1.2 times the van der Waals radii (1.32 Å for H, and at least 2.4 Å for metals) and no surface tensions. The values in a vacuum are on the same structures. There most ions with two or more negative charges don't bind their last electrons, which only the basis holds in. CCSD(T) is a composite estimate of its basis limit in a vacuum, with ωB97M-V's solvation energy added: Hartree–Fock in quadruple zeta, MP2's correlation extrapolated from triple and quadruple zeta (both by PySCF), and Psi4's DLPNO-CCSD(T) less its local MP2 in triple zeta, with its normal cut-offs, but for a tight one on pairs and looser ones on triples. The bases are jun-cc-pV(n+d)Z for H, B to F and Al to Cl, cc-pwCVnZ for the d block, and aug-cc-pwCVnZ less its highest diffuse shell for the heavier p block, with core potentials from Cu on. The d block's outer cores and the heavier p block's d shells are correlated, and other cores are frozen. On 14 small reactions of ours, the local approximation was 0.014 eV (0.6% of their mean size) from canonical CCSD(T) on average, and at most 0.04 eV (3%), and bound every complex a little too weakly. The local approximation can err more for a metal's oxo ions than for other species. On seven such reactions it was within 0.04 eV of canonical CCSD(T) for four, and off by 1.0, 2.2 and 2.3 powers of ten for the rest, the last being for HMnO₄'s pKa with no outer waters, which it puts at −2.0 against the canonical −4.3 (about 50% off).", "water": "With outer waters, a water molecule's chemical potential is the step from (H₂O)₁₂ to (H₂O)₁₃, by the means of about 16 searches of each. Without them, it's that of one molecule in the continuum, at 55.34 mol/L.", "properties": "Charges, spins and Wiberg's bond orders are of ωB97M-V's orbitals in SMD, in intrinsic atomic orbitals that are built on the free atoms' Hartree–Fock orbitals. The frontier levels are that calculation's too, where the lowest empty one is often a diffuse state, and the dipole is about the centre of mass.", "tests": "Of 464 species that were searched again with twice the starts, 13 came out over 14 kJ/mol lower with outer waters, which is 2.5 powers of ten in a constant, and 13 as much higher. The largest fall was 25 kJ/mol. Of 925 searches of outer waters on ions that had several, 1 ended over 25 kJ/mol above their middle one, or the lower of two. Such a stray is left out, but wouldn't be noticed in a complex with a ligand, which nearly always has only one. In 189 reactions with no outer waters, ωB97M-V/def2-QZVPPD was 2.9 kJ/mol from the main method on average (4.2% of their free energies' mean size). In 189 reactions with no outer waters, ωB97M-V by Psi4 was 0.9 kJ/mol from the main method on average (1.3% of their free energies' mean size).", "runs": "The runs below include those on rival forms, whose warnings needn't apply to the forms that are used."}, "results": [{"model": "with 12 outer waters", "equation": "[TaO(OH)₄(H₂O)]⁻ + C₂H₅NO₂ ⇌ [TaO(C₂H₄NO₂)(OH)₃]⁻ + 2 H₂O", "known_error": "We found too few measured constants of this sort to check it. As a rough guide, this is the check of our binding constants. Against 553 binding constants that were measured, or follow from measured constants, ωB97M-V's values with 12 outer waters were 2.5 powers of ten off on average (50% of their mean size), with a mean error of +1.8.", "scatter": "Independent searches of one solute's outer waters scatter by about 6 kJ/mol, which here is a standard deviation of about 1.4 in the value.", "log₁₀ K of exchange": {"ωB97M-V": 3.8, "PBE0-D3(BJ)": 4.6, "r²SCAN-D4": 3.2, "CCSD(T)": 4.2}, "agreement": "The 4 methods agree in sign, and span 1.4, or 37% of ωB97M-V's value. They share the structures and the model of the water, whose errors aren't in that spread."}, {"model": "with no outer waters", "equation": "[TaO(OH)₄(H₂O)]⁻ + C₂H₅NO₂ ⇌ [TaO(C₂H₄NO₂)(OH)₃]⁻ + 2 H₂O", "known_error": "We found too few measured constants of this sort to check it. As a rough guide, this is the check of our binding constants. Against 553 binding constants that were measured, or follow from measured constants, ωB97M-V's values with no outer waters were 9.3 powers of ten off on average (185% of their mean size), with a mean error of +9.3.", "log₁₀ K of exchange": {"ωB97M-V": 6.8, "PBE0-D3(BJ)": 6.8, "r²SCAN-D4": 5.3, "LC-ωPBE-D3(BJ)": 7.4, "CCSD(T)": 7.3}, "agreement": "The 5 methods agree in sign, and span 2.1, or 31% of ωB97M-V's value. They share the structures and the model of the water, whose errors aren't in that spread.", "in_another_continuum": {"ωB97M-V in C-PCM": 9.6}}], "free_energy's_parts_kJ_per_mol": {"ωB97M-V energy in a vacuum": -212.7, "ωB97M-V SMD solvation": 186.0, "B3LYP-D4 nuclear motion, with spin and symmetry": -12.3, "total with no outer waters": -39.0, "ωB97M-V change to the model with outer waters": 17.4, "total with 12 outer waters": -21.6}, "species": [{"species": "[TaO(OH)₄(H₂O)]⁻", "spin": "singlet", "coordination_number": 6, "shape": "distorted octahedral", "opposite_each_other": ["H₂O and O", "OH and OH", "OH and OH"], "bonds_to_the_centre": [{"donor": "O", "B3LYP-D4_lengths_Å": [1.787], "ωB97M-V_bond_orders": [1.6]}, {"donor": "OH", "B3LYP-D4_lengths_Å": [1.994, 2.007, 2.034, 2.035], "ωB97M-V_bond_orders": [0.76, 0.73, 0.65, 0.65]}, {"donor": "H₂O", "B3LYP-D4_lengths_Å": [2.523], "ωB97M-V_bond_orders": [0.16]}], "ωB97M-V_charges_e": {"Ta": 1.88, "H₂O": 0.1, "OH, on average": -0.53, "O": -0.88}, "most_positive_proton": {"on": "O", "ωB97M-V_charge_e": 0.424, "B3LYP-D4_bond_length_Å": 0.97}, "ωB97M-V_levels_eV": {"highest filled": -10.027, "lowest empty": 0.773}, "ωB97M-V_dipole_D": 13.28, "ωB97M-V_SMD_solvation_energy_kJ_per_mol": -378.6, "CCSD_T1_diagnostic": 0.0188, "B3LYP-D4_zero_point_energy_kJ_per_mol": 201.5, "symmetry_number": 4, "searched": {"relaxations by the learned potential": 528, "constitutions ranked by DFT": 20, "forms that DFT began to relax": 14}, "other_forms": [{"form": "[Ta(OH)₆]⁻", "spin": "singlet", "shape": "octahedral", "donors": {"OH": 6}, "free_energy_above_it_with_no_outer_waters_kJ_per_mol": {"ωB97M-V": -2.2, "PBE0-D3(BJ)": 0.2, "r²SCAN-D4": -2.7, "LC-ωPBE-D3(BJ)": -3.8}}, {"form": "[TaO(OH)₄]⁻", "spin": "singlet", "shape": "trigonal bipyramidal", "donors": {"OH": 4, "O": 1}, "free_energy_above_it_with_no_outer_waters_kJ_per_mol": {"ωB97M-V": -0.4, "PBE0-D3(BJ)": -6.9, "r²SCAN-D4": -1.3, "LC-ωPBE-D3(BJ)": -3.8}}], "forms_compared_with_outer_waters": {"about": "Each is from its own search, and as DFT left it. Their free energies are by ωB97M-V and the learned potential's vibrations, and are unsure by about 10 kJ/mol. ", "forms": [{"form": "[TaO(OH)₄(H₂O)]⁻", "spin": "singlet", "shape": "octahedral", "donors": {"H₂O": 1, "OH": 4, "O": 1}, "free_energy_kJ_per_mol": 0}, {"form": "[Ta(OH)₆]⁻", "spin": "singlet", "shape": "octahedral", "donors": {"OH": 6}, "free_energy_kJ_per_mol": 18}]}, "its_clusters_with_outer_waters": [{"hydrogen_bonds_given_to_the_outer_waters": 6, "hydrogen_bonds_taken_from_them": 7, "ωB97M-V_charge_on_them_e": -0.27, "B3LYP-D4_bonds_to_the_centre_Å": {"O": [1.789], "OH": [1.971, 2.011, 2.039, 2.081], "H₂O": [2.426]}, "ωB97M-V_chemical_potential_less_that_with_no_outer_waters_kJ_per_mol": -10.8}, {"hydrogen_bonds_given_to_the_outer_waters": 4, "hydrogen_bonds_taken_from_them": 7, "ωB97M-V_charge_on_them_e": -0.29, "B3LYP-D4_bonds_to_the_centre_Å": {"O": [1.802], "OH": [1.969, 2.004, 2.025, 2.089], "H₂O": [2.365]}, "ωB97M-V_chemical_potential_less_that_with_no_outer_waters_kJ_per_mol": -11.0}]}, {"species": "C₂H₅NO₂", "spin": "singlet", "the_ligands'_movable_protons_are_on": {"amine N": 1}, "most_positive_proton": {"on": "N", "ωB97M-V_charge_e": 0.39, "B3LYP-D4_bond_length_Å": 1.029}, "ωB97M-V_most_negative_donor's_charge_e": -0.76, "ωB97M-V_levels_eV": {"highest filled": -9.966, "lowest empty": 1.012}, "ωB97M-V_dipole_D": 15.44, "ωB97M-V_SMD_solvation_energy_kJ_per_mol": -195.6, "CCSD_T1_diagnostic": 0.016, "B3LYP-D4_zero_point_energy_kJ_per_mol": 213.5, "symmetry_number": 1, "searched": {"relaxations by the learned potential": 264, "constitutions ranked by DFT": 4, "forms that DFT began to relax": 11}, "its_clusters_with_outer_waters": [{"hydrogen_bonds_given_to_the_outer_waters": 3, "hydrogen_bonds_taken_from_them": 3, "ωB97M-V_charge_on_them_e": -0.06, "ωB97M-V_chemical_potential_less_that_with_no_outer_waters_kJ_per_mol": -8.4}, {"hydrogen_bonds_given_to_the_outer_waters": 2, "hydrogen_bonds_taken_from_them": 3, "ωB97M-V_charge_on_them_e": -0.11, "ωB97M-V_chemical_potential_less_that_with_no_outer_waters_kJ_per_mol": -5.4}, {"hydrogen_bonds_given_to_the_outer_waters": 3, "hydrogen_bonds_taken_from_them": 5, "ωB97M-V_charge_on_them_e": -0.12, "ωB97M-V_chemical_potential_less_that_with_no_outer_waters_kJ_per_mol": -6.4}]}, {"species": "[TaO(C₂H₄NO₂)(OH)₃]⁻", "spin": "singlet", "coordination_number": 6, "shape": "distorted octahedral", "opposite_each_other": ["O and carboxyl O of C₂H₄NO₂", "OH and OH", "OH and amine N of C₂H₄NO₂"], "bonds_to_the_centre": [{"donor": "carboxyl O of C₂H₄NO₂", "B3LYP-D4_lengths_Å": [2.247], "ωB97M-V_bond_orders": [0.32]}, {"donor": "amine N of C₂H₄NO₂", "B3LYP-D4_lengths_Å": [2.35], "ωB97M-V_bond_orders": [0.33]}, {"donor": "O", "B3LYP-D4_lengths_Å": [1.781], "ωB97M-V_bond_orders": [1.65]}, {"donor": "OH", "B3LYP-D4_lengths_Å": [1.977, 2.006, 2.008], "ωB97M-V_bond_orders": [0.79, 0.73, 0.74]}], "ωB97M-V_charges_e": {"Ta": 1.87, "C₂H₄NO₂": -0.54, "O": -0.85, "OH, on average": -0.49}, "most_positive_proton": {"on": "O", "ωB97M-V_charge_e": 0.404, "B3LYP-D4_bond_length_Å": 0.968}, "ωB97M-V_levels_eV": {"highest filled": -10.044, "lowest empty": 0.869}, "ωB97M-V_dipole_D": 7.34, "ωB97M-V_SMD_solvation_energy_kJ_per_mol": -326.7, "CCSD_T1_diagnostic": 0.0187, "B3LYP-D4_zero_point_energy_kJ_per_mol": 290.1, "symmetry_number": 1, "searched": {"relaxations by the learned potential": 1232, "constitutions ranked by DFT": 145, "forms that DFT began to relax": 30}, "other_forms": [{"form": "[Ta(C₂H₄NO₂)(OH)₅]⁻", "spin": "singlet", "shape": "pentagonal bipyramidal", "donors": {"amine N of C₂H₄NO₂": 1, "carboxyl O of C₂H₄NO₂": 1, "OH": 5}, "free_energy_above_it_with_no_outer_waters_kJ_per_mol": {"ωB97M-V": 20.1, "PBE0-D3(BJ)": 24.8, "r²SCAN-D4": 14.8, "LC-ωPBE-D3(BJ)": 23.8}}, {"form": "[TaO(C₂H₅NO₂)(OH)₄]⁻", "spin": "singlet", "shape": "octahedral", "donors": {"carboxyl O of C₂H₅NO₂": 1, "OH": 4, "O": 1}, "the_ligands'_movable_protons_are_on": {"amine N": 1}, "free_energy_above_it_with_no_outer_waters_kJ_per_mol": {"ωB97M-V": 29.1, "PBE0-D3(BJ)": 26.9, "r²SCAN-D4": 18.3, "LC-ωPBE-D3(BJ)": 31.0}}], "B3LYP-D4_harmonic_wavenumbers_cm⁻¹": "43 60 92 104 153 170 188 199 208 222 234 257 267 283 338 416 499 509 515 564 579 593 602 616 634 718 860 921 941 1075 1080 1163 1315 1351 1394 1432 1584 1634 3076 3134 3486 3553 3814 3815 3818", "B3LYP-D4_atoms_Å": "Ta 0.000 0.000 0.000; N 0.330 2.298 0.368; C -0.423 3.157 -0.563; C -1.629 2.428 -1.154; O -1.641 1.152 -1.013; O -2.502 3.077 -1.752; H 0.043 2.489 1.331; H 1.327 2.519 0.321; H -0.756 4.091 -0.089; H 0.225 3.429 -1.410; O 1.431 -0.402 0.982; O -1.257 0.180 1.556; O -0.734 -1.718 -0.647; O 0.885 0.431 -1.748; H -2.137 0.546 1.387; H -0.761 -2.492 -0.065; H 1.842 0.293 -1.782", "forms_compared_with_outer_waters": {"about": "Each is from its own search, and as DFT left it. Their free energies are by ωB97M-V and the learned potential's vibrations, and are unsure by about 10 kJ/mol. ", "forms": [{"form": "[TaO(C₂H₄NO₂)(OH)₃]⁻", "spin": "singlet", "shape": "octahedral", "donors": {"amine N of C₂H₄NO₂": 1, "carboxyl O of C₂H₄NO₂": 1, "O": 1, "OH": 3}, "free_energy_kJ_per_mol": 0}, {"form": "[Ta(C₂H₄NO₂)(OH)₅]⁻", "spin": "singlet", "shape": "pentagonal bipyramidal", "donors": {"amine N of C₂H₄NO₂": 1, "carboxyl O of C₂H₄NO₂": 1, "OH": 5}, "free_energy_kJ_per_mol": 16}]}, "its_clusters_with_outer_waters": [{"hydrogen_bonds_given_to_the_outer_waters": 3, "hydrogen_bonds_taken_from_them": 7, "ωB97M-V_charge_on_them_e": -0.29, "B3LYP-D4_bonds_to_the_centre_Å": {"carboxyl O of C₂H₄NO₂": [2.199], "amine N of C₂H₄NO₂": [2.363], "O": [1.811], "OH": [1.937, 1.993, 2.022]}, "ωB97M-V_chemical_potential_less_that_with_no_outer_waters_kJ_per_mol": -18.3}], "the_first_cluster's_B3LYP-D4_atoms_Å": "Ta 0.000 0.000 0.000; N 1.130 2.075 0.007; C 0.248 3.220 -0.269; C -1.058 2.777 -0.913; O -1.300 1.520 -0.915; O -1.838 3.633 -1.372; H 1.602 2.203 0.904; H 1.867 2.019 -0.699; H -0.019 3.717 0.675; H 0.730 3.971 -0.912; O 1.425 -0.709 0.864; O -0.824 0.759 1.684; O -1.283 -1.437 -0.204; O 0.709 -0.098 -1.860; H -1.677 1.253 1.654; H -1.311 -2.163 0.473; H 1.687 -0.076 -1.988; O 1.616 -3.424 1.157; H 1.610 -2.441 1.038; H 2.185 -3.578 1.926; O 5.286 -0.881 -3.814; H 4.650 -0.422 -3.211; H 6.139 -0.456 -3.639; O -4.337 2.772 -0.633; H -3.502 3.125 -1.028; H -4.935 3.532 -0.583; O 1.882 -0.600 3.599; H 1.637 0.342 3.720; H 1.788 -0.713 2.624; O 0.854 2.025 3.395; H 0.331 2.381 4.129; H 0.190 1.611 2.782; O -1.111 -3.299 1.798; H -1.084 -2.615 2.511; H -0.160 -3.482 1.619; O 3.967 0.130 0.518; H 3.042 -0.176 0.712; H 4.046 0.986 0.965; O 2.749 2.887 -3.016; H 1.839 2.612 -3.293; H 2.613 3.561 -2.333; O -0.921 -1.206 3.615; H -1.006 -0.492 2.936; H 0.038 -1.172 3.816; O 3.446 0.334 -2.177; H 3.711 0.331 -1.224; H 3.301 1.280 -2.416; O -3.260 2.060 1.813; H -3.171 2.881 2.319; H -3.677 2.333 0.959; O 0.366 1.786 -3.781; H 0.354 1.095 -3.066; H -0.457 2.285 -3.675"}], "run_times": ["a search by a learned potential (OrbMol-v2, with a cheap continuum), with single points by B3LYP-D4 in C-PCM water in PySCF, 6 runs (3 to 23 atoms): 18 to 504 s each on 8 vCPUs (AMD EPYC, Intel Xeon).", "relaxation of the likeliest forms by B3LYP-D4 in C-PCM water, in PySCF, 8 runs (13 to 23 atoms): 68 to 850 s each on 8 vCPUs (AMD EPYC, Intel Xeon).", "a search by a learned potential (OrbMol-v2, with a cheap continuum), with single points and forces by B3LYP-D4 in C-PCM water in PySCF, 3 runs (16 to 23 atoms): 181 to 649 s each on 8 vCPUs (AMD EPYC, Intel Xeon).", "a search by a learned potential (OrbMol-v2, with a cheap continuum and a closed-shell stand-in for the centre), with single points by B3LYP-D4 in C-PCM water in PySCF, 2 runs (13 to 23 atoms): 87 to 316 s each on 8 vCPUs (AMD EPYC, Intel Xeon).", "a search by a learned potential (OrbMol-v2, with a cheap continuum and a closed-shell stand-in for the centre), with single points and forces by B3LYP-D4 in C-PCM water in PySCF, 3 runs (16 to 23 atoms): 122 to 530 s each on 8 vCPUs (AMD EPYC, Intel Xeon).", "relaxation of the likeliest forms by B3LYP-D4 in C-PCM water, in PySCF, 4 runs (3 to 10 atoms): 17 to 198 s each on 4 vCPUs (AMD EPYC).", "vibrations by B3LYP-D4 in C-PCM water, in PySCF, 3 runs (3 to 10 atoms): 5 to 181 s each on 4 vCPUs (AMD EPYC, Intel Xeon).", "def2-TZVPD single points in PySCF, in four functionals in SMD water, and in ωB97M-V also in C-PCM and a vacuum, 19 runs (3 to 20 atoms): 11 to 822 s each on 4 vCPUs (AMD EPYC, Intel Xeon).", "vibrations by B3LYP-D4 in C-PCM water, in PySCF, 5 runs (13 to 20 atoms): 173 to 596 s each on 16 vCPUs (AMD EPYC, Intel Xeon).", "a search for forms with more bound waters by a learned potential (OrbMol-v2, with a cheap continuum), with single points by B3LYP-D4 in C-PCM water in PySCF (16 atoms): 44 s on 8 vCPUs (AMD EPYC).", "a search of outer waters by a learned potential (OrbMol-v2, with a cheap continuum), 9 runs (46 to 56 atoms): 730 to 1,238 s each on 32 vCPUs (AMD EPYC).", "relaxation with outer waters by B3LYP-D4 in C-PCM water, in PySCF, 15 runs (46 to 56 atoms): 357 to 1,377 s each on 16 vCPUs (AMD EPYC, Intel Xeon).", "a search of outer waters by a learned potential (OrbMol-v2, with a cheap continuum), with a closed-shell stand-in for the centre, 6 runs (49 to 56 atoms): 1,105 to 1,516 s each on 32 vCPUs (AMD EPYC).", "def2-TZVPD single points in PySCF, in three functionals in SMD water, 7 runs (46 to 49 atoms): 569 to 1,106 s each on 16 vCPUs (AMD EPYC, Intel Xeon).", "vibrations with outer waters by B3LYP-D4 in C-PCM water, in PySCF, 9 runs (46 to 53 atoms): 1,273 to 2,894 s each on 32 vCPUs (AMD EPYC, Intel Xeon).", "def2-TZVPD single points in PySCF, in three functionals in SMD water, 2 runs (53 to 56 atoms): 673 to 775 s each on 32 vCPUs (AMD EPYC, Intel Xeon)."]}